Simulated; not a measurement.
{"material": "amorphous Zn₃₉Sn₃₇In₂₄ oxide", "family": "amorphous oxide semiconductors", "design": {"base": "Zn", "second": "Sn", "second_percent": 37, "third": "In", "third_percent": 24, "fourth": null, "fourth_percent": 0}, "nominal_atomic_percent": {"In": 9.64, "O": 59.84, "Sn": 14.86, "Zn": 15.66}, "method": "One cell of this glass, which learned potentials quenched from the melt and DFT then relaxed. One cell's values scatter about the glass's. Springs kept the hot anions from pairing. So fast a quench leaves more disorder than a real glass has, and the composition may really crystallise or unmix. VASP then calculated the cells in r²SCAN+rVV10 at one k-point, without spin. A cell counts as relaxed if no force is over 0.15 eV/Å. A learned potential proposes how the ions follow a strain or a field, and directions in which it slides are pinned. That can leave one cell's modulus a fifth too high. The moduli are Voigt's averages, an upper bound. Neighbours are counted within 1.32 times the cation's usual distance to its three nearest anions, and their means are over the cations. The mean bond length averages each kind of bond's median. The formation energy is from the elements' crystals and molecules, whose runs had their own cutoff and k-meshes, with no correction. The electrons' responses are plain r²SCAN's. ε∞ is from our DFT code, by perturbation theory on a 3×3×3 mesh, with the cells as VASP had relaxed them. The ions' part of κ is VASP's, with Born charges from a finite field at one k-point. The spectrum is VASP's, of independent electrons on a 3×3×3 mesh, with the empty bands raised by HSE06's shift. Tauc's line is fitted where α is 30,000 to 200,000 per cm, and no gap is given where it ends well below the cells' lowest transitions. The index is at 633 nm, from our DFT code's ε∞, with that spectrum's dispersion.", "check_against_measurements": {"summary": "Against measurements on dense films and bulk glasses of oxides and oxynitrides, this method's mean error, and its root-mean-square error in a change, were: density 1% low and 5% (45 cases); Young's modulus 18% low and 21% (29 cases); index 1% high and 3% (34 cases); dielectric constant κ 3% low and 37% (76 cases); Tauc gap 13% low and 23% (31 cases, and 1 with no value). Over amorphous materials of all sorts, they were 1% high and 2% for 50 bond lengths, and 1% high and 13% for 53 coordination numbers. No formation energy or thermal conductivity was compared. Those cases had ε∞ from VASP's finite field at one k-point, so the index and κ with our DFT code's ε∞ haven't been compared with measurements.", "properties": {"density": {"bar": "met", "least_change_taken_as_resolved": "12%"}, "Young's modulus": {"bar": "missed, with an error in a change of 21% (23% among films), against a bar of 11% and 64% for predicting no change", "least_change_taken_as_resolved": "26%"}, "refractive index": {"bar": "missed, with an error in a change of 4.1% among films, against a bar of 3.5% and 19% for predicting no change", "least_change_taken_as_resolved": "7%"}, "dielectric constant κ": {"bar": "missed, with an error in a change of 37% (45% among films), against a bar of 15% and 90% for predicting no change", "least_change_taken_as_resolved": "57%"}, "mean bond length": {"bar": "missed, with an error in a change of 2.7% among films, against a bar of 2% and 22% for predicting no change", "least_change_taken_as_resolved": "4%"}, "mean coordination number": {"bar": "missed, with an error in a change of 13% (15% among films), against a bar of 10% and 69% for predicting no change", "least_change_taken_as_resolved": "17%"}}}, "atoms_in_the_cell": {"In": 10, "O": 61, "Sn": 15, "Zn": 16}, "density_g_per_cm3": 6.273, "youngs_modulus_gpa": 104.848, "mean_coordination": 5.146, "mean_bond_length_angstrom": 2.064, "formation_energy_ev_per_atom": -1.68, "static_dielectric_constant": 14.255, "refractive_index": 2.193, "bulk_modulus_gpa": 109.052, "shear_modulus_gpa": 39.129, "electronic_dielectric_constant": 4.414, "hse06_gap_between_levels_at_gamma_ev": 1.854, "failures": [], "structure_from_the_learned_potential": {"cubic_cell_side_angstrom": 10.963, "positions_angstrom": {"In": [[1.707, 4.409, 1.325], [7.812, 4.377, 9.626], [7.773, 5.379, 3.852], [8.788, 10.032, 0.98], [10.287, 2.836, 4.04], [3.49, 10.222, 1.045], [0.558, 9.377, 10.348], [8.978, 0.371, 9.046], [6.891, 7.321, 10.301], [5.746, 10.394, 3.25]], "O": [[3.945, 6.109, 4.72], [9.27, 3.862, 5.566], [9.342, 6.532, 7.142], [10.221, 9.557, 3.971], [3.849, 2.347, 8.114], [4.03, 0.536, 2.686], [8.785, 1.259, 4.874], [6.814, 5.976, 8.805], [0.782, 7.871, 8.92], [2.586, 9.907, 10.094], [3.308, 5.469, 2.038], [2.136, 10.161, 4.318], [0.799, 3.189, 7.375], [6.526, 8.968, 9.062], [0.17, 5.174, 8.889], [8.031, 2.854, 0.099], [8.094, 8.097, 0.799], [8.388, 3.628, 2.995], [2.885, 7.969, 6.708], [9.449, 6.631, 3.1], [10.658, 8.812, 1.251], [1.462, 7.371, 3.849], [5.83, 6.445, 0.885], [9.944, 1.754, 2.129], [5.719, 4.248, 3.524], [4.69, 8.474, 3.52], [3.644, 6.333, 9.265], [9.883, 1.061, 7.277], [6.499, 1.338, 2.249], [7.516, 0.324, 10.678], [0.201, 9.571, 6.625], [2.483, 0.424, 7.052], [8.801, 3.566, 8.035], [5.755, 10.78, 5.402], [1.944, 2.443, 2.093], [3.841, 2.237, 4.773], [0.02, 4.379, 2.689], [0.817, 1.656, 4.775], [0.865, 6.234, 0.555], [0.059, 3.289, 0.142], [5.475, 9.474, 1.163], [7.072, 7.393, 3.782], [1.452, 10.913, 1.878], [4.787, 3.104, 1.163], [6.76, 5.492, 5.68], [0.66, 5.486, 5.67], [8.419, 9.214, 6.556], [2.512, 4.247, 10.128], [7.337, 0.744, 7.728], [5.869, 3.454, 9.688], [6.129, 2.715, 6.18], [5.868, 7.94, 6.767], [4.186, 4.966, 7.095], [10.308, 0.21, 10.797], [8.865, 5.404, 0.26], [2.48, 8.511, 1.725], [1.654, 1.491, 9.983], [7.834, 10.084, 2.879], [4.643, 0.687, 10.579], [4.814, 10.78, 7.868], [9.543, 9.295, 9.285]], "Sn": [[0.62, 1.457, 0.83], [6.184, 1.996, 0.273], [0.91, 9.183, 2.959], [6.556, 9.837, 7.166], [4.613, 1.28, 6.432], [3.279, 7.161, 2.995], [8.194, 2.252, 6.568], [2.346, 1.108, 3.638], [3.204, 0.597, 9.03], [10.076, 8.314, 7.629], [9.407, 3.764, 1.296], [10.425, 4.674, 7.081], [4.181, 4.212, 8.95], [1.64, 6.216, 9.692], [5.087, 4.421, 5.407]], "Zn": [[5.123, 4.893, 1.591], [4.297, 7.316, 7.763], [9.858, 6.912, 1.102], [9.75, 10.577, 5.621], [2.102, 9.596, 6.209], [8.215, 1.153, 3.037], [0.059, 5.963, 3.918], [0.967, 3.235, 9.26], [6.349, 7.881, 2.037], [8.719, 8.42, 3.737], [7.387, 6.612, 7.085], [5.027, 2.439, 2.996], [5.499, 7.456, 4.969], [2.257, 6.454, 5.84], [0.817, 1.417, 6.751], [5.932, 10.163, 10.353]]}}, "structure_relaxed_by_dft": {"cubic_cell_side_angstrom": 10.943, "positions_angstrom": {"In": [[1.702, 4.391, 1.314], [7.803, 4.378, 9.603], [7.776, 5.341, 3.897], [8.77, 10.022, 1.015], [10.277, 2.833, 4.03], [3.5, 10.189, 1.032], [0.551, 9.346, 10.324], [8.96, 0.381, 9.041], [6.837, 7.318, 10.299], [5.737, 10.384, 3.245]], "O": [[3.947, 6.096, 4.704], [9.25, 3.887, 5.531], [9.303, 6.525, 7.133], [10.209, 9.533, 3.953], [3.844, 2.349, 8.103], [4.024, 0.542, 2.676], [8.774, 1.274, 4.869], [6.749, 5.958, 8.813], [0.787, 7.853, 8.877], [2.579, 9.881, 10.067], [3.305, 5.412, 2.052], [2.138, 10.139, 4.309], [0.808, 3.213, 7.337], [6.569, 8.959, 9.034], [0.134, 5.172, 8.886], [8.036, 2.838, 0.077], [8.071, 8.086, 0.8], [8.351, 3.599, 2.978], [2.941, 7.966, 6.679], [9.41, 6.614, 3.119], [10.64, 8.789, 1.25], [1.483, 7.347, 3.834], [5.732, 6.499, 0.905], [9.93, 1.73, 2.127], [5.713, 4.234, 3.513], [4.671, 8.482, 3.511], [3.651, 6.329, 9.287], [9.869, 1.077, 7.277], [6.477, 1.334, 2.23], [7.507, 0.322, 10.665], [0.217, 9.559, 6.599], [2.491, 0.432, 7.03], [8.778, 3.575, 8.006], [5.728, 10.759, 5.392], [1.935, 2.432, 2.097], [3.821, 2.245, 4.778], [0.013, 4.372, 2.678], [0.809, 1.643, 4.767], [0.863, 6.229, 0.556], [0.057, 3.274, 0.136], [5.483, 9.459, 1.157], [7.04, 7.351, 3.826], [1.458, 10.879, 1.871], [4.783, 3.104, 1.123], [6.762, 5.412, 5.714], [0.651, 5.516, 5.672], [8.412, 9.211, 6.489], [2.496, 4.228, 10.101], [7.319, 0.747, 7.71], [5.881, 3.419, 9.634], [6.114, 2.699, 6.163], [5.87, 7.92, 6.766], [4.181, 4.978, 7.096], [10.289, 0.197, 10.78], [8.824, 5.403, 0.275], [2.488, 8.48, 1.697], [1.651, 1.48, 9.962], [7.819, 10.061, 2.907], [4.638, 0.681, 10.555], [4.811, 10.746, 7.862], [9.526, 9.281, 9.244]], "Sn": [[0.621, 1.44, 0.824], [6.185, 1.981, 0.255], [0.92, 9.154, 2.948], [6.552, 9.82, 7.142], [4.605, 1.277, 6.431], [3.3, 7.132, 2.953], [8.174, 2.26, 6.554], [2.346, 1.105, 3.635], [3.205, 0.589, 9.014], [10.055, 8.306, 7.59], [9.385, 3.752, 1.289], [10.396, 4.685, 7.064], [4.182, 4.205, 8.948], [1.632, 6.202, 9.67], [5.062, 4.407, 5.394]], "Zn": [[5.139, 4.883, 1.578], [4.312, 7.259, 7.757], [9.827, 6.904, 1.119], [9.759, 10.585, 5.584], [2.124, 9.582, 6.206], [8.181, 1.188, 3.041], [0.061, 5.959, 3.905], [0.939, 3.219, 9.231], [6.38, 7.883, 2.073], [8.687, 8.396, 3.802], [7.352, 6.583, 7.087], [4.998, 2.443, 2.97], [5.446, 7.48, 4.981], [2.247, 6.483, 5.803], [0.824, 1.424, 6.745], [5.929, 10.138, 10.321]]}}, "run_times": ["r²SCAN response to a field in our DFT code, 4 runs (102 atoms): 28 to 41 s each on one H100."]}